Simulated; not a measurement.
{"formula": "K8I3Br4", "space_group": "C2/m", "property": "magnetic ground state among collinear orders", "method": {"name": "r²SCAN+rVV10", "program": "dft", "known_error": "On insulators without a U in our tests, it told rightly whether a magnet has a net moment or is an antiferromagnet in 124 of 135, missed measured ordered moments by 0.4 μB on average, and gave an order to 9 of 22 that really have none. Its competing phases and elements may have used any of our builds. Put on one zero, their energies agreed within 0.13 meV per atom in nine of ten, but about one magnetic run in fifty ended in another state."}, "notes": ["The moments are spins alone, and a site's is that within a sphere whose radius is about 0.4 of its atom's shortest bond.", "A label such as K2 counts that element's sites, in the structure's order.", "The values leave out spin–orbit coupling."], "caution": "Some of these results are doubtful; see the notes after them.", "values": {"magnetic_order": "antiferromagnetic", "kind_of_order_is_decided_in_this_method": true, "net_moment_μB_per_formula_unit": 0.0, "site_moments_μB": {"K2": [0.01, -0.01], "K3": [0.01, -0.01], "K4": [0.01, -0.01], "Br3": [0.01, -0.01]}, "list_of_orders": [{"order": "the ground state's order (spins opposed in all of the K3–K4 pairs at 4.63 Å, all of the K2–K4 pairs at 4.74 Å, all of the K4–K4 pairs at 6.59 Å, all of the K3–K3 pairs at 6.62 Å and half of the K2–K2 pairs at 6.77 Å)", "energy_meV_per_magnetic_atom": -2.2}, {"order": "spins opposed in none of the K3–K4 pairs at 4.63 Å, all of the K2–K4 pairs at 4.74 Å, none of the K4–K4 pairs at 6.59 Å, none of the K3–K3 pairs at 6.62 Å and all of the K2–K2 pairs at 6.77 Å", "energy_meV_per_magnetic_atom": -2.1}, {"order": "spins opposed in all of the K3–K4 pairs at 4.63 Å, none of the K2–K4 pairs at 4.74 Å, all of the K4–K4 pairs at 6.59 Å, all of the K3–K3 pairs at 6.62 Å and half of the K2–K2 pairs at 6.77 Å", "energy_meV_per_magnetic_atom": -1.9}, {"order": "parallel spins", "energy_meV_per_magnetic_atom": 0}]}, "structure": {"cell": {"a": 13.536, "b": 13.543, "c": 9.568, "beta": 134.92}, "sites": [["K", "4g", 0, 0.2563, 0], ["K", "4h", 0, 0.2523, 0.5], ["K", "4i", 0.2575, 0, 0.5117], ["K", "4i", 0.2596, 0, 0.0064], ["I", "2a", 0, 0, 0], ["I", "4e", 0.25, 0.25, 0], ["Br", "2b", 0, 0.5, 0], ["Br", "2d", 0, 0.5, 0.5], ["Br", "4f", 0.25, 0.25, 0.5]], "relaxed_in": "r²SCAN+rVV10", "starting_structure": "a calculated one from the Alexandria database"}, "ground_state": {"method": "r²SCAN+rVV10", "program": "dft", "energy_above_hull_meV_per_atom": 42}, "notes_on_the_results": {"notes": ["By their coarse meshes of k-points, the list's energies can be several meV off.", "Spins are parallel out to 3.39 Å, and opposed in all of the K3–K4 pairs at 4.63 Å and in none at 4.71 Å. Each spin is spread over several atoms or lies between them. The spin density's absolute value adds up to 0.92 μB per formula unit, and the moments within atomic spheres, without their signs, to 0.10. The state that counts as parallel spins has a net moment of 1.00 μB per formula unit.", "This is the lowest state found from 18 collinear starts. The list's distances and energies, per magnetic atom, are from rougher runs with fewer k-points, on the structure relaxed from parallel spins. With the full k-points, and relaxed only where that promised a gain, this state lies 2.2 meV per magnetic atom below parallel spins. Relaxing this order promised next to no gain, so its structure is the one to which the parallel start relaxed. Most of the moment lies outside the spheres of the atoms that count as magnetic, so these energies aren't couplings between those atoms' spins. The list leaves out the starts that lost their opposed spins, or that were compared only on other k-points, and some higher states. In the list, the state at 0 is a metal. The atoms that count as magnetic here are 3/4 of the K and half of the Br."]}}